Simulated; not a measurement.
{"property": "binding energies and charge levels of a defect pair", "host": "hafnon, HfSiO₄", "formula": "HfSiO4", "space_group": "I4_1/amd", "defect": "Y on a site of Hf next to Y on a site of Hf", "symbol": "Y_Hf–Y_Hf", "method": "The defects' values and the gaps are calculated by DFT, and not measured. The main ones are the hybrid HSE06's, with PBE0's and r²SCAN's beside them where those were obtained. The program is the DFT code, a plane-wave PAW code, at 420 eV, with one mean-value k-point in each supercell. In every functional the cell is held at r²SCAN's lattice, and the host's sites and the distances between them are r²SCAN's. At each charge r²SCAN relaxed many starts in the small cell (sites, bonds made or broken, spins and random moves), and the best of those in the main cell. HSE06 then relaxed the best few at the charges that might be stable, with further starts where a carrier might settle on one atom. PBE0, whose gap is wider, relaxed HSE06's lowest states again. Charged cells have Kumagai and Oba's correction (Phys. Rev. B 89, 195205), by our own code, with the static permittivity. Band edges are the perfect crystal's in the same functional, a hybrid's from a coarse mesh plus r²SCAN's change to a fine one, and they aren't shifted to the measured gap. As a check of the size, r²SCAN's lowest structures were relaxed again in the large cell. There is no spin–orbit coupling, dispersion term or vibrational energy. Each run's spin is collinear and fixed. Open shells with no net spin were tried only on dangling bonds in a covalent crystal, or where some moments had turned over by themselves. Holes on separate anions were mostly tried only with parallel spins, so their net spin is undecided.", "known_error": "Against 60 measured levels of pairs, most of them in Si and none a deep one in an oxide, this method's HSE06 missed by 0.09 eV on average and by at most 0.42, so close levels or spins may be in the wrong order, and 14 of the 60 came out metastable or at or beyond a band's edge. Against 18 measured binding energies HSE06 missed by 0.21 eV on average and by at most 0.74, nearly always binding too strongly. Other functionals' values weren't checked against measurements. Levels in wide-gap oxides and nitrides are probably less sure, since they move with the share of exact exchange. The large cell moved about 95% of r²SCAN's levels and bindings by 0.09 eV or less, though it tends to move a layered host's further. Searching 61 defects again, with three times the random moves, found a lower state in HSE06 for 5 of them, by 0.2 to 0.5 eV, and at 7 of 183 stable charges.", "definitions": "The two parts are nearest neighbours of their kinds of site, and an interstitial lies beside its partner or on an atom beside it. A binding energy is the separate parts' energy less the pair's, so it's positive where they attract. At a fixed charge the parts share it in the cheapest way that their counted states allow, which may leave a hole (h⁺) or an electron (e⁻) to the crystal. At a given Fermi level each has its own stable charge, and electrons come and go at that level. A neutral defect is the lowest of its neutral state and its charged ones with their carriers given to the crystal, at the band's edge or self-trapped. Each charge has the lowest sites, shape and spin that were found for it, so a level may join states on unlike sites. Levels are thermodynamic. Stable charges, structures and unlabelled values are HSE06's. A level at or just beyond an edge is of a localised state, and may lie inside the real gap, above all where HSE06's is too narrow. Another functional's values are for the same charges, from its own valence band, and may lie outside its own gap. They're left out where no such state was obtained in it, or its lowest isn't counted. A state isn't counted if a carrier has over 30% of its weight spread on the far half of the atoms, so shallow, hydrogen-like levels are missing, and such a donor or acceptor shows as charged across the gap. Nor is one in which the host breaks down at an extreme charge, by joining its anions with more holes than the parts bring or by further atoms leaving their sites, though most that have a milder charge's shape do count, as do most pairs with v_O at +2. Such states weren't searched in full. A state's energy is its cell's less the perfect cell's, with its electrons exchanged at the valence band's top and no reservoir for its atoms. Its nearest atoms are in Å from its middle. An atom's moment is the spin in its share of the cell, which can be a neighbour's dangling bond's. A small v is a vacancy.", "notes_with_values_in_HSE06_unless_they_name_another_method": ["Some of these results are doubtful; see the notes after them."], "band_gap_eV": {"HSE06": 7.24, "PBE0": 8.02, "r2SCAN": 6.0}, "binding_energies": {"at_fixed_charge": [{"reaction": "Y_Hf(0) + Y_Hf(0) → Y_Hf–Y_Hf(0)", "binding_eV": {"HSE06": 0.34, "PBE0": 0.35}}, {"reaction": "Y_Hf(-1) + Y_Hf(0) → Y_Hf–Y_Hf(-1)", "binding_eV": {"HSE06": 0.13, "PBE0": 0.14}}, {"reaction": "Y_Hf(-1) + Y_Hf(-1) → Y_Hf–Y_Hf(-2)", "binding_eV": {"HSE06": -0.35, "PBE0": -0.35, "r2SCAN": -0.35, "r2SCAN_in_the_large_cell": -0.33}}], "by_fermi_level_in_HSE06": [{"fermi_level": "the valence band's top", "reaction": "Y_Hf(0) + Y_Hf(0) → Y_Hf–Y_Hf(0)", "binding_eV": {"HSE06": 0.34}}, {"fermi_level": "mid-gap", "reaction": "Y_Hf(-1) + Y_Hf(-1) → Y_Hf–Y_Hf(-2)", "binding_eV": {"HSE06": -0.35}}, {"fermi_level": "the conduction band's bottom", "reaction": "Y_Hf(-1) + Y_Hf(-1) → Y_Hf–Y_Hf(-2)", "binding_eV": {"HSE06": -0.35}}], "between_neutral_defects_in_HSE06": {"binding_eV": {"HSE06": 0.34}, "with_their_carriers_in_the_crystal": []}}, "stable_charges_in_HSE06": [0, -1, -2], "charge_transition_levels": [{"transition": "(0/-1)", "above_valence_band_eV": {"HSE06": 0.51, "PBE0": 0.9, "r2SCAN": 0.11, "r2SCAN_in_the_large_cell": 0.13}, "below_conduction_band_in_HSE06_eV": 6.73}, {"transition": "(-1/-2)", "above_valence_band_eV": {"HSE06": 0.79, "PBE0": 1.17, "r2SCAN": 0.37, "r2SCAN_in_the_large_cell": 0.38}, "below_conduction_band_in_HSE06_eV": 6.45}], "parts_alone": {"Y_Hf": {"stable_charges_in_HSE06": [0, -1], "charge_transition_levels": [{"transition": "(0/-1)", "above_valence_band_eV": {"HSE06": 0.31, "PBE0": 0.68}, "below_conduction_band_in_HSE06_eV": 6.93}]}}, "states": [{"method": "HSE06", "charge": 2, "stable_for_fermi_levels_eV": null, "net_spin_μB": 4, "structure": "One Y lies on an 8-fold site of Hf, with 8 O at 2.12 to 2.55 Å. One Y lies on an 8-fold site of Hf, with 8 O at 2.12 to 2.55 Å. Those two atoms are 3.92 Å apart. Its largest moments, in μB, are 0.77 on O, 0.77 on O, 0.56 on O, 0.55 on O, 0.33 on O and 0.32 on O.", "energy_eV": {"HSE06": 23748.148}, "of_which_Kumagai_Oba_correction_eV": 0.229}, {"method": "HSE06", "charge": 1, "stable_for_fermi_levels_eV": null, "net_spin_μB": 3, "structure": "One Y lies on an 8-fold site of Hf, with 8 O at 2.12 to 2.55 Å. One Y lies on an 8-fold site of Hf, with 8 O at 2.13 to 2.52 Å. Those two atoms are 3.92 Å apart. Its largest moments, in μB, are 0.78 on O, 0.77 on O, 0.50 on O and 0.37 on O.", "energy_eV": {"HSE06": 23747.902}, "of_which_Kumagai_Oba_correction_eV": -0.009}, {"method": "HSE06", "charge": 0, "stable_for_fermi_levels_eV": [0.0, 0.51], "net_spin_μB": 2, "structure": "One Y lies on an 8-fold site of Hf, with 8 O at 2.13 to 2.45 Å. One Y lies on an 8-fold site of Hf, with 8 O at 2.13 to 2.45 Å. Those two atoms are 3.92 Å apart. Its largest moments, in μB, are 0.78 on O and 0.78 on O.", "energy_eV": {"HSE06": 23747.871}, "of_which_Kumagai_Oba_correction_eV": 0, "nearest_atoms": ["Y -1.79 0.00 0.79", "Y 1.79 0.00 -0.79", "O -3.90 0.00 1.14", "O 3.90 0.00 -1.14", "O -1.59 2.15 0.32", "O 1.59 -2.15 -0.32", "O 1.57 2.14 -0.32", "O -1.57 -2.14 0.32", "O 1.64 1.25 -2.74", "O -1.64 -1.25 2.74", "O -1.65 1.25 2.75", "O 1.65 -1.25 -2.75", "O -0.50 -0.01 -1.29", "O 0.50 0.01 1.29", "O 2.99 0.00 1.25", "O -2.99 -0.01 -1.25"], "next_state_found": {"method": "HSE06", "higher_by_eV": {"HSE06": 0.14}, "net_spin_μB": 2, "structure": "One Y lies on an 8-fold site of Hf, with 8 O at 2.20 to 2.46 Å. One Y lies on an 8-fold site of Hf, with 8 O at 2.16 to 2.62 Å. Those two atoms are 3.77 Å apart. Its largest moments, in μB, are 0.76 on O, 0.56 on O and 0.31 on O."}}, {"method": "HSE06", "charge": -1, "stable_for_fermi_levels_eV": [0.51, 0.79], "net_spin_μB": 1, "structure": "One Y lies on an 8-fold site of Hf, with 8 O at 2.21 to 2.47 Å. One Y lies on an 8-fold site of Hf, with 8 O at 2.16 to 2.39 Å. Those two atoms are 3.75 Å apart. Its largest moments, in μB, are 0.77 on O.", "energy_eV": {"HSE06": 23748.385}, "of_which_Kumagai_Oba_correction_eV": 0.261, "nearest_atoms": ["Y -1.71 0.00 0.76", "Y 1.71 0.00 -0.76", "O 3.84 0.00 -1.17", "O -3.90 0.00 1.10", "O 0.46 0.00 1.17", "O -1.65 2.16 0.28", "O -1.64 -2.16 0.28", "O 1.59 -2.19 -0.41", "O 1.59 2.19 -0.41", "O -0.53 -0.01 -1.40", "O -1.71 1.26 2.72", "O -1.71 -1.26 2.72", "O 2.94 0.00 1.24", "O 1.60 1.25 -2.78", "O 1.61 -1.26 -2.79", "O -3.01 0.00 -1.28"], "next_state_found": {"method": "HSE06", "higher_by_eV": {"HSE06": 0.07}, "net_spin_μB": 1, "structure": "One Y lies on an 8-fold site of Hf, with 8 O at 2.18 to 2.39 Å. One Y lies on an 8-fold site of Hf, with 8 O at 2.19 to 2.47 Å. Those two atoms are 3.71 Å apart. Its largest moments, in μB, are 0.61 on O and 0.18 on O."}}, {"method": "HSE06", "charge": -2, "stable_for_fermi_levels_eV": [0.79, 7.24], "net_spin_μB": 0, "structure": "One Y lies on an 8-fold site of Hf, with 8 O at 2.20 to 2.43 Å. One Y lies on an 8-fold site of Hf, with 8 O at 2.19 to 2.43 Å. Those two atoms are 3.59 Å apart.", "energy_eV": {"HSE06": 23749.172}, "of_which_Kumagai_Oba_correction_eV": 0.794, "nearest_atoms": ["Y -1.64 0.00 0.73", "Y 1.64 0.00 -0.73", "O -0.49 0.00 -1.26", "O 0.49 0.00 1.26", "O -1.65 -2.19 0.36", "O 1.65 2.19 -0.36", "O 1.65 -2.19 -0.36", "O -1.65 2.19 0.36", "O 3.84 0.00 -1.13", "O -3.84 0.00 1.13", "O 1.67 1.26 -2.76", "O -1.67 -1.26 2.76", "O -1.67 1.27 2.76", "O 1.67 -1.27 -2.76", "O 2.98 0.00 1.29", "O -2.98 0.00 -1.29"]}], "search": {"charges_tried": [-4, -3, -2, -1, 0, 1, 2], "r2SCAN_relaxations_in_the_small_cell": 187, "r2SCAN_relaxations_in_the_main_cell": 23, "HSE06_relaxations": 29}, "host_crystal": {"lattice": "relaxed in r²SCAN", "primitive_cell_Å": ["3.2908 3.2908 2.9857", "-3.2908 -3.2908 2.9857", "3.2908 -3.2908 -2.9857"], "atoms_Å": ["Hf 0.0000 -1.6454 0.7464", "Hf 3.2908 -1.6454 2.2393", "Si 3.2908 -1.6454 -0.7464", "Si 0.0000 -1.6454 3.7321", "O 3.2908 -2.8605 -1.8219", "O 0.0000 -0.4302 4.8076", "O 1.2151 -1.6454 2.6566", "O 2.0756 -1.6454 0.3291", "O 0.0000 -3.7210 1.1637", "O 3.2908 0.4302 1.8219", "O -1.2151 -1.6454 2.6566", "O 4.5059 -1.6454 0.3291"], "static_permittivity_in_r2SCAN_xx_yy_zz": [11.6, 11.6, 11.6], "supercells": {"small": {"atoms": 96, "nearest_image_Å": 11.1}, "main": {"atoms": 180, "nearest_image_Å": 13.7, "matrix": [[3, 1, 1], [-1, 0, 2], [-2, -3, -2]], "k_point": [0.23, -0.23, 0.25]}, "large": {"atoms": 360, "nearest_image_Å": 15.9}}}, "notes_on_the_results": {"notes_with_values_in_HSE06_unless_they_name_another_method": ["As the cell gives it, Y_Hf would also take the charge -3 within 0.3 eV of the conduction band. That isn't counted, as those electrons may be the host's own, and so may those of any level as near to that band.", "Y_Hf(-3) has a state in which atoms of the host have left their sites to take the further electrons, which isn't counted. It would lie under the more positive charges for a Fermi level above 7.15 eV."]}, "run_times": ["search of many r²SCAN relaxations, four at a time, in the small cell, 8 runs (96 atoms): 528 to 1,686 s each on 16 vCPUs (AMD EPYC).", "r²SCAN relaxation, in the main cell, 24 runs: 76 to 467 s each on 8 vCPUs (AMD EPYC).", "HSE06 band edges, in the primitive cell (12 atoms): 20 s on 32 vCPUs (AMD EPYC).", "r²SCAN band edges, in the primitive cell, 2 runs (12 atoms): 6 to 15 s each on 32 vCPUs (AMD EPYC).", "HSE06 relaxation, in the main cell, 30 runs: 7 to 62 s each on one H100.", "r²SCAN relaxation, in the large cell, 4 runs: 5 to 12 s each on one H100.", "PBE0 relaxation, in the main cell, 5 runs: 6 to 28 s each on one H100.", "PBE0 band edges, in the primitive cell (12 atoms): 15 s on 32 vCPUs (AMD EPYC)."]}